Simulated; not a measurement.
{"formula": "TaC", "space_group": "Fm-3m", "property": "relaxed structure and ground state", "method": {"name": "rev-vdW-DF2", "program": "VASP 6.6.1", "in_general": "The crystal is relaxed with density functional theory in VASP, a plane-wave PAW code, using rev-vdW-DF2, a nonlocal van der Waals functional, with spin. DFT starts from a learned potential's guess (PET-MAD or PET-OMat) where that lies near the starting structure, and from the starting structure too where the guess goes far. A few collinear magnetic orders are tried wherever a moment survives, and the relaxation keeps the starting symmetry unless such an order lowers it. All this is at 0 K, for perfectly ordered crystals, without zero-point energy, spin–orbit coupling or a Hubbard U. VASP gives the energies, forces and stresses, and our own optimiser moves the atoms and the cell, with the stress corrected for the finite cutoff."}, "structure": {"cell": {"a": 4.462}, "sites": [["Ta", "4a", 0, 0, 0], ["C", "4b", 0.5, 0.5, 0.5]], "relaxed_in": "rev-vdW-DF2", "starting_structure": "a measured one from the Crystallography Open Database", "before_relaxation": {"space_group": "Fm-3m", "cell": {"a": 4.454}, "sites": [["Ta", "4a", 0, 0, 0], ["C", "4b", 0.5, 0.5, 0.5]]}}, "values": {"volume_Å3_per_atom": 11.11, "density_g_per_cm3": 14.42, "formation_energy_eV_per_atom": -0.668, "band_gap_eV": 0.0, "magnetic_order": "none"}, "measured": ["Measured at an unlisted temperature: a = 4.454 Å (Wyckoff, Crystal Structures, volume 1, 1963; COD 9008731). The relaxed volume is 0.5% larger."], "notes_on_the_results": {"notes": ["Relaxed TaC: space group Fm-3m, 2 atoms in the primitive cell, 11.11 Å³ per atom, 14.42 g/cm³", "Neighbours: Ta has 6 C at 2.23 Å and 12 Ta at 3.16 Å [TaC₆ octahedron]. C has 6 Ta at 2.23 Å.", "Formation energy: −0.668 eV per atom, from bcc Ta (space group Im-3m) and graphite (space group P6_3/mmc).", "Magnetism: no moments. No lower state came from starting with parallel spins.", "Band gap (rev-vdW-DF2): none, so it is a metal. The density of states at the Fermi level, averaged over about 0.1 eV, is 0.32 per eV per atom."]}, "run_times": {"this_calculation": ["VASP, rev-vdW-DF2 single point, 3 runs (2 atoms, light settings): from 10 s (12×12×12 k-mesh) to 33 s (12×12×12 k-mesh, spin-polarised) on 16 vCPUs (AMD EPYC), summing to 59 s.", "The learned potential PET-OMat, finite-difference Hessian to precondition DFT's relaxation, 2 runs (2 atoms): 8 to 10 s each on 4 vCPUs (AMD EPYC).", "VASP, rev-vdW-DF2 relaxation, 2 runs (2 atoms, 3 steps): 30 s (17×17×17 k-mesh) and 35 s (13×13×13 k-mesh) on 16 vCPUs (AMD EPYC).", "VASP, rev-vdW-DF2 single point with band energies (2 atoms, 2,000 k-points, bands at 177 k-points): 27 s on 16 vCPUs (Intel Xeon).", "Together these used 41 vCPU-minutes."]}}